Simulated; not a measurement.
{"formula": "Na2Ba2B10O17(OH)2", "space_group": "C2", "property": "surface energy and band edges", "of": {"face": "(2 0 1)", "terminations": ["half a plane of Na2O2, with B at 0.26 Å beneath it as cut", "half a plane of Na2O2, with B at 0.26 Å beneath it as cut"]}, "method": {"name": "r²SCAN on a slab, with HSE06 for the band edges that are marked so", "program": "dft", "known_error": "In our tests on ten faces, ionisation energies were on average 0.4 eV off in HSE06 and 0.8 in r²SCAN, and up to 1.1 and 1.7 too low (MgO), and seven faces' affinities 0.3 and 0.4 eV off on average, and up to 0.9 and 1.2; the surface energy is untested."}, "notes": ["The band edges are the crystal's own, and leave out the face's states in the gap, which either side may hold.", "The cut leaves half of one plane on each side, and a face that ends in a whole plane can have very different values.", "The slab's two sides end in the same planes, but their atoms may lie differently, so its energy and stress are their means, and any pair of numbers has one for each.", "The slab is bare and stoichiometric. A learned potential (PET-OMat) chose its cut and starting positions, from which r²SCAN relaxed it, with its middle held. A reconstruction may have been missed.", "The remaining notes are on the crystal's structure and ground state.", "The gap in r²SCAN is typically 20 to 30% too narrow, by our tests."], "values": {"mean_surface_energy_J_per_m2": 0.67, "ionisation_energy_eV": [6.31, 6.31], "electron_affinity_eV": [0.84, 0.85], "ionisation_energy_hse06_eV": [7.16, 7.17], "electron_affinity_hse06_eV": [0.54, 0.55], "filled_surface_states_above_valence_top_eV": 0.29, "mean_tensile_surface_stress_averaged_over_directions_N_per_m": -0.2, "outer_atoms_move_out_from_slab_middle_A": [{"O": -0.01, "Na": -0.52}, {"Na": -0.57, "O": -0.06}]}, "structure": {"cell": {"a": 11.452, "b": 6.678, "c": 9.339, "beta": 93.68}, "sites": [["Na", "2a", 0, -0.0026, 0], ["Na", "2a", 0, 0.4821, 0], ["Ba", "4c", 0.1685, 0.1899, 0.3934], ["H", "4c", 0.2119, 0.8559, 0.828], ["B", "4c", 0.0325, 0.5194, 0.6735], ["B", "4c", 0.0521, 0.8854, 0.6365], ["B", "4c", 0.1173, 0.7515, 0.23], ["B", "4c", 0.1637, 0.2086, 0.7245], ["B", "4c", 0.2485, 0.2507, 0.9721], ["O", "2b", 0, 0.9582, 0.5], ["O", "4c", 0.0295, 0.9024, 0.2491], ["O", "4c", 0.066, 0.3236, 0.6517], ["O", "4c", 0.069, 0.5475, 0.2591], ["O", "4c", 0.0942, 0.6741, 0.6232], ["O", "4c", 0.1404, 0.7506, 0.0718], ["O", "4c", 0.1501, 0.2236, 0.8834], ["O", "4c", 0.1588, 0.001, 0.6759], ["O", "4c", 0.2257, 0.7962, 0.3131], ["O", "4c", 0.2285, 0.2788, 0.1146]], "relaxed_in": "r²SCAN", "starting_structure": "a measured one from the Crystallography Open Database", "slab": {"atoms": 175, "thickness_A": 23.7, "surface_cell": {"a": 6.68, "b": 11.75, "gamma": 73.5}}}, "ground_state": {"method": "r²SCAN", "program": "dft", "energy_above_hull_meV_per_atom": 0, "magnetic_order": "none"}, "notes_on_the_results": {"notes": ["The cut breaks 9.3 Na–O (2.37 to 3.08 Å), 8.0 Ba–O (2.73 to 3.01 Å) and 5.3 B–O (1.47 to 1.48 Å) bonds per nm², for the two new faces together."]}, "run_times": {"this_property": ["The learned potential PET-OMat, first guess at the structure, which DFT may not use (35 atoms): 22 s on 4 vCPUs (AMD EPYC).", "The learned potential PET-OMat, screening and relaxations of candidate slabs, 5 runs: from 4.2 min (at most 128 atoms, 1 face) to 20 min (at most 128 atoms, 11 faces) on 16 vCPUs (AMD EPYC), summing to 41 min.", "r²SCAN single point, 13 runs: from 12 s (35 atoms, 45 k-points) to 4.3 min (105 atoms, 54 k-points, cell with vacuum) on 16 vCPUs (AMD EPYC), summing to 14 min.", "r²SCAN single point, 2 runs (35 atoms): 36 s (36 k-points) and 45 s (42 k-points) on 4 vCPUs (AMD EPYC).", "r²SCAN relaxation in a fixed cell, 5 runs (6 k-points, cell with vacuum): from 47 s (70 atoms, 8 steps) to 2.8 min (175 atoms, 10 steps) on 16 vCPUs (AMD EPYC), summing to 8.0 min.", "r²SCAN single point with band energies, 2 runs (175 atoms, 6 k-points, cell with vacuum): 3.4 min (bands at 17 k-points) and 3.4 min (bands at 14 k-points) on 16 vCPUs (AMD EPYC).", "r²SCAN single point with band energies, 2 runs (35 atoms, bands at 1 k-point): 18 s (18 k-points) and 22 s (24 k-points) on 4 vCPUs (AMD EPYC).", "HSE06 single point, 3 runs: from 18 s (35 atoms, 18 k-points) to 89 s (105 atoms, 4 k-points, cell with vacuum) on 16 vCPUs (AMD EPYC), summing to 2.8 min.", "Together these used 19 vCPU-hours.", "These runs were for 4 cuts of its faces together."]}}